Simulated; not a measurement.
{"formula": "Ge3As2P", "space_group": "C2/m", "property": "Seebeck coefficient against doping and temperature", "of": {"carriers": "electrons"}, "method": {"name": "Boltzmann equation at a constant relaxation time, on HSE06's bands with spin–orbit coupling, as our own script fitted them to its levels and r²SCAN's", "program": "The DFT code and BoltzTraP2 26.3.1", "known_error": "In our tests on 16 doped crystals with gaps under 1 eV in r²SCAN, it missed 66 measured coefficients by 20 μV/K in the median, and nine in ten by under 70. Our checks add no k-points between the lines that a note describes, so a value can occasionally be off by several times what they show, above all where many bands cross near an edge, as in a supercell."}, "notes": ["Each mass is that of one parabolic band with as many electrons and the same conductivity or Seebeck coefficient. Those are of the electrons alone, and count the undoped crystal's own among them.", "The values without an axis are for grains of all orientations side by side. In so low a symmetry the axes are the conductivity's principal ones, which are found anew at each doping and temperature.", "While one sign of carrier conducts, the coefficient depends on how the relaxation time changes with energy, and not on its length. The second set of values has scattering in proportion to the density of states, which in doped crystals missed measurements by more, nearly always falling short, and sometimes had the wrong sign.", "Doping only moves the Fermi level in the static crystal's bands, which is crude at 10²¹ per cm³. Phonon drag and polarons are left out, and whether the crystal can be so doped or so heated isn't calculated."], "caution": "Some of these results are doubtful; see the notes after them.", "structure": {"cell": {"a": 15.843, "b": 3.729, "c": 9.525, "beta": 103.19}, "sites": [["Ge", "4i", 0.0681, 0, 0.0917], ["Ge", "4i", 0.2554, 0, 0.709], ["Ge", "4i", 0.3701, 0, 0.5745], ["As", "4i", 0.0331, 0, 0.3331], ["As", "4i", 0.3419, 0, 0.9566], ["P", "4i", 0.339, 0, 0.3226]], "relaxed_in": "r²SCAN+rVV10", "starting_structure": "a calculated one, made by putting other elements into a structure from the Materials Project or the Crystallography Open Database and relaxing it with the learned potential PET-OMat"}, "values": {"net_doping_per_cm3": [1e+18, 1e+19, 1e+20, 1e+21], "seebeck_coefficient_microvolt_per_K": {"300 K": [-484, -294, -146, -52], "600 K": [-620, -424, -241, -102], "900 K": [-613, -495, -304, -141]}, "seebeck_coefficient_with_scattering_by_density_of_states_microvolt_per_K": {"300 K": [-397, -206, -62, -17], "600 K": [-514, -318, -145, -47], "900 K": [-439, -391, -207, -76]}, "seebeck_coefficient_by_axis_microvolt_per_K": {"best conducting": {"300 K": [-474, -283, -136, -62], "600 K": [-602, -406, -223, -116], "900 K": [-648, -510, -318, -154]}, "second": {"300 K": [-489, -299, -149, -37], "600 K": [-630, -433, -250, -77], "900 K": [-658, -470, -278, -112]}, "third": {"300 K": [-502, -313, -163, -56], "600 K": [-641, -444, -257, -114], "900 K": [-491, -512, -322, -155]}}, "conductivity_over_relaxation_time_1e18_per_ohm_m_s": {"300 K": [0.069, 0.68, 6.6, 55], "600 K": [0.063, 0.63, 6.1, 54], "900 K": [0.065, 0.58, 5.7, 52]}, "conductivity_over_relaxation_time_by_axis_1e18_per_ohm_m_s": {"best conducting": {"300 K": [0.098, 0.97, 8.7, 66], "600 K": [0.08, 0.8, 7.6, 67], "900 K": [0.075, 0.69, 6.8, 67]}, "second": {"300 K": [0.073, 0.73, 7.3, 60], "600 K": [0.07, 0.7, 7.0, 55], "900 K": [0.071, 0.67, 6.4, 50]}, "third": {"300 K": [0.035, 0.36, 3.9, 38], "600 K": [0.039, 0.39, 3.9, 38], "900 K": [0.048, 0.39, 3.9, 39]}}, "undoped_seebeck_coefficient_microvolt_per_K": {"600 K": -12, "900 K": -37}, "undoped_seebeck_coefficient_with_scattering_by_density_of_states_microvolt_per_K": {"600 K": 228, "900 K": 265}, "undoped_seebeck_coefficient_by_axis_microvolt_per_K": {"best conducting": {"600 K": 551, "900 K": 343}, "second": {"600 K": -230, "900 K": -170}, "third": {"600 K": -918, "900 K": -699}}, "undoped_conductivity_over_relaxation_time_1e18_per_ohm_m_s": {"600 K": 0.00062, "900 K": 0.028}, "undoped_conductivity_over_relaxation_time_by_axis_1e18_per_ohm_m_s": {"best conducting": {"600 K": 0.00089, "900 K": 0.039}, "second": {"600 K": 0.00057, "900 K": 0.028}, "third": {"600 K": 0.00042, "900 K": 0.017}}, "undoped_carriers_of_each_sign_per_cm3": {"600 K": 4800000000000000.0, "900 K": 2.4e+17}, "fermi_level_above_the_conduction_band_bottom_eV": {"300 K": [-0.07, -0.01, 0.08, 0.26], "600 K": [-0.22, -0.1, 0.04, 0.24], "900 K": [-0.39, -0.22, -0.03, 0.22]}, "conductivity_mass_in_electron_masses": {"300 K": [0.41, 0.41, 0.43, 0.52], "600 K": [0.45, 0.45, 0.46, 0.53], "900 K": [0.48, 0.48, 0.49, 0.54]}, "seebeck_mass_in_electron_masses": {"300 K": [0.93, 0.97, 1.3, 1.7], "600 K": [1.3, 1.4, 1.5, 1.8], "900 K": [1.6, 1.6, 1.6, 1.9]}, "highest_power_factor_over_relaxation_time_1e10_W_per_m_K2_s": {"300 K": 17, "600 K": 56, "900 K": 100}, "doping_at_that_power_factor_per_cm3": {"300 K": 3e+20, "600 K": 1e+21, "900 K": 1e+21}, "seebeck_coefficient_at_that_power_factor_microvolt_per_K": {"300 K": -100, "600 K": -102, "900 K": -141}, "gap_of_these_bands_eV": 0.98}, "ground_state": {"method": "r²SCAN+rVV10", "program": "dft", "energy_above_hull_meV_per_atom": 1, "magnetic_order": "none"}, "notes_on_the_results": {"notes": ["The bands are r²SCAN's, corrected by a fit to HSE06's own levels at 36 k-points. Near the edges the fit misses a point that is left out of it by about 7 meV, on average.", "The bands have a gap of 0.98 eV, against a gap of 0.68 eV in r²SCAN with spin–orbit coupling. HSE06 was made self-consistent on a thin k-mesh, which can widen a narrow gap by about 0.05 eV.", "Within 0.3 eV of their bottom, the conduction bands have minima at a point near k = (0.99, 0.47, −0.5) (2 valleys), at a point near k = (0.91, 0, −0.33) (2 valleys, 0.07 eV higher), at a point near k = (0, 0.35, 0.5) (2 valleys, 0.11 eV higher), at a point near k = (0.56, 0, 0.23) (2 valleys, 0.15 eV higher) and further off at other points. Here k is in the reciprocal axes of the conventional cell. Valleys with a barrier of under 15 meV between them count as one. Where two bands cross, the interpolation can make the crossing look like a valley.", "The sums count the calculated bands' states within 1.2 eV of the band edges, with BoltzTraP2's limit on the Fermi function's argument (fd._FD_XMAX) set to 60. For the second set, our script finds the mean squared velocity at each energy in bins of 0.005 meV, on up to eight randomly shifted k-meshes.", "BoltzTraP2 interpolated the bands from 1,335 k-points that symmetry leaves distinct, and misses further points near the edges by about 2 meV. The crystal's lattice planes lie up to 9.3 Å apart, so each k-point near a band edge was put on a line of 12 across the zone, at right angles to those planes. As a check, the sums were repeated with lines of half as many, and with a Fourier series that is smoother from one line to the next, each time with other random shifts. That changes the given tables of Seebeck coefficients and conductivities by 2% or less, with a coefficient's size taken as at least 86 μV/K and at most 500.", "The undoped crystal's own electrons and holes change the coefficient by 10 μV/K or more up to 10¹⁸ per cm³ at 900 K, and the second set's often at heavier doping and lower temperature too. Those values hang on the gap, and on giving electrons and holes the same relaxation time.", "The undoped values hang on the gap, and the coefficient above all on the assumption that electrons and holes have the same relaxation time. At 600 and 900 K the two sets disagree even in its sign, so the bands alone don't settle it. At 600 K they hold only for a perfect crystal, since a real one's defects can outnumber so few carriers. At 300 K so few carriers cross the gap that they aren't given.", "The highest power factor is sought among the dopings of 10¹⁷ to 10²¹ per cm³ that give the coefficient the carriers' own sign, and leave the Fermi level within 0.5 eV of the gap. At 600 and 900 K it is still rising at one of those limits.", "The remaining notes are on the crystal's structure and ground state.", "At its size, the gap in r²SCAN+rVV10 is typically 20 to 40% too narrow, by our tests, and can be under half the real one."]}, "run_times": {"this_property": ["r²SCAN single point, 2 runs (12 atoms): 10 s (36 k-points) and 15 s (144 k-points) on 4 vCPUs (AMD EPYC).", "r²SCAN single point with band energies, 2 runs (12 atoms, 96 k-points): 8 s (bands at 39 k-points) and 20 s (bands at 139 k-points) on 16 vCPUs (AMD EPYC).", "r²SCAN single point with band energies (12 atoms, 96 k-points, bands at 20 k-points): 18 s on 4 vCPUs (AMD EPYC).", "r²SCAN+SOC single point with band energies, 12 runs (12 atoms, 81 k-points): from 9 s (bands at 6 k-points) to 38 s (bands at 66 k-points) on 16 vCPUs (AMD EPYC), summing to 4.8 min.", "Gaussian-process model of a hybrid's correction to the bands, 3 runs: 2 to 3 s each on 4 vCPUs (Intel Xeon), summing to 8 s.", "HSE06+SOC single point with band energies, 2 runs (12 atoms, 15 k-points, light settings): 81 s (bands at 12 k-points) and 2.4 min (bands at 18 k-points) on 16 vCPUs (AMD EPYC).", "r²SCAN+SOC single point with band energies, 8 runs (12 atoms, 81 k-points): from 49 s (bands at 97 k-points) to 1.8 min (bands at 96 k-points) on 16 vCPUs (Intel Xeon), summing to 10 min.", "BoltzTraP2, band interpolation and Boltzmann transport, 3 runs (12 atoms, 8 bands): from 28 s to 64 s (both of those: 1,335 irreducible k-points) on 4 vCPUs (AMD EPYC), summing to 2.3 min.", "BoltzTraP2, band interpolation and search for valleys (12 atoms, 8 bands, 568 irreducible k-points): 19 s on 4 vCPUs (AMD EPYC).", "Together these used 5.4 vCPU-hours."]}}